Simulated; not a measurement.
{"formula": "Dy", "space_group": "P6_3/mmc", "property": "relaxed structure and ground state", "method": {"name": "RPBE", "program": "our DFT code", "in_general": "The crystal is relaxed with density functional theory in our DFT code, a plane-wave PAW code, using RPBE, a GGA functional, with spin. DFT starts from a learned potential's guess (PET-MAD or PET-OMat) where that lies near the starting structure, and from the starting structure too where the guess goes far. A few collinear magnetic orders are tried wherever a moment survives, and the relaxation keeps the starting symmetry unless such an order lowers it. All this is at 0 K, for perfectly ordered crystals, without zero-point energy, spin–orbit coupling, a Hubbard U or long-range dispersion forces.", "caveats": ["Holding 4f in the core can leave false steps in formation energy against La and Lu, which keep it in the valence. We haven't measured them in RPBE. A frozen 4f shell overstates the lanthanides' contraction. In our r²SCAN tests against measured cells, insulators' volumes were typically 2% too large with Pr or Nd and 1 to 2% too small with Dy to Tm, against 0.5% too large with Y, La or Lu.", "Our PAW files hold the 4f electrons of Dy in the core, as those of a trivalent ion, so its 4f moments and levels are left out unless a method treats that shell by name."]}, "notes": ["Dy is calculated as trivalent, with its 4f electrons held in the core, so their moment and levels are left out. Its PAW file is pslibrary's, regenerated by Quantum ESPRESSO 7.5's atomic code with an added f projector that was set by agreement with VASP.", "Holding 4f in the core can leave false steps in formation energy against La and Lu, which keep it in the valence. We haven't measured them in RPBE. A frozen 4f shell overstates the lanthanides' contraction. In our r²SCAN tests against measured cells, insulators' volumes were typically 2% too large with Pr or Nd and 1 to 2% too small with Dy to Tm, against 0.5% too large with Y, La or Lu."], "structure": {"cell": {"a": 3.676, "c": 5.707}, "sites": [["Dy", "2c", "1/3", "2/3", 0.25]], "relaxed_in": "RPBE", "starting_structure": "a measured one from the Crystallography Open Database", "before_relaxation": {"space_group": "P6_3/mmc", "cell": {"a": 3.59, "c": 5.647}, "sites": [["Dy", "2c", "1/3", "2/3", 0.25]]}}, "values": {"volume_Å3_per_atom": 33.4, "density_g_per_cm3": 8.08, "formation_energy_eV_per_atom": 0.0, "band_gap_eV": 0.0, "magnetic_order_without_4f_moments": "none"}, "measured": ["Measured at an unlisted temperature: a = 3.590 Å and c = 5.647 Å (Spedding et al., Acta Crystallographica, 1956; COD 9010993). The relaxed volume is 6.0% larger."], "notes_on_the_results": {"notes": ["Relaxed Dy: space group P6_3/mmc, 2 atoms in the primitive cell, 33.40 Å³ per atom, 8.08 g/cm³", "Neighbours: Dy has 12 Dy (6 at 3.56 and 6 at 3.68 Å) [anticuboctahedron].", "Formation energy: 0.000 eV per atom, from hcp Dy (space group P6_3/mmc).", "Magnetism: no moments. No lower state came from starting with parallel or opposed spins. Dy's 4f moment is left out, since its 4f electrons are held in the core.", "Band gap (RPBE): none, so it is a metal. The density of states at the Fermi level, averaged over about 0.1 eV, is 1.84 per eV per atom."]}, "run_times": {"this_calculation": ["Our DFT code, RPBE single point, 6 runs: from 1 s (2 atoms, 196 k-points, spin-polarised) to 15 s (4 atoms, 576 k-points, spin-polarised, light settings) on 4 vCPUs, summing to 44 s.", "Our DFT code, RPBE relaxation, 2 runs (2 atoms): 7 s (1,764 k-points, 7 steps) and 11 s (3,888 k-points, 3 steps) on 4 vCPUs.", "Our DFT code, RPBE single point with band energies (2 atoms, 847 k-points, bands at 259 k-points): 2 s on 4 vCPUs (AMD EPYC).", "Together these used 4.3 vCPU-minutes."]}}